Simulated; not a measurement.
{"material": "amorphous Ta₇₄Hf₂₆ oxide", "nominal_atomic_percent": {"Hf": 7.72, "O": 70.33, "Ta": 21.96}, "how_its_cells_were_made": "The learned potential PET-MAD-S 1.6 cooled 6 melts of about 100 atoms (starting temperature 4300 to 4400 K) at 94 to 97 K/ps, with its pressure corrected to DFT's, to 45% of their starting temperature, and then to 300 K in a few ps. VASP, in r²SCAN+rVV10 without spin, then relaxed each glass's atoms and volume at 0 K. Springs kept the hot anions from pairing. So fast a quench leaves more disorder than a real glass has, and the composition may really crystallise or unmix.", "cell": "Number 6 of 6. One cell's values scatter about the glass's.", "atoms_in_the_cell": {"Hf": 8, "O": 71, "Ta": 22}, "structure": {"method": "A learned potential's quench, last relaxed in r²SCAN+rVV10 by our DFT code.", "cubic_cell_side_angstrom": 11.104, "positions_angstrom": {"Hf": [[7.27, 4.31, 10.61], [1.22, 3.67, 7.52], [0.15, 4.79, 2.41], [1.06, 9.62, 6.54], [5.12, 1.32, 0.92], [9.35, 8.79, 4.73], [7.97, 10.03, 2.22], [5.43, 2.51, 4.5]], "O": [[4.52, 1.78, 2.81], [3.83, 10.76, 0.89], [5.4, 9.6, 6.02], [4.79, 5.7, 2.12], [0.64, 5.36, 4.31], [9.71, 10.32, 9.01], [6.99, 6.18, 9.83], [6.03, 8.62, 0.67], [10.29, 6.56, 9.71], [2.41, 7.88, 6.18], [8.15, 8.06, 2.94], [9.29, 4.54, 3.29], [9.14, 4.19, 9.92], [7.28, 0.32, 7.82], [2.8, 4.82, 10.78], [4.93, 8.29, 8.59], [1.27, 9.9, 1.19], [0.08, 2.6, 8.97], [10.22, 10.47, 5.63], [6.09, 10.82, 2.08], [10.51, 2.95, 1.84], [10.26, 8.61, 10.93], [9.8, 2.04, 4.33], [0.18, 8.26, 5.23], [7.95, 4.19, 6.53], [2.77, 2.81, 8.61], [10.28, 6.53, 1.92], [8.79, 6.91, 7.79], [5.46, 3.26, 11.07], [0.23, 4.41, 0.18], [1.88, 1.22, 2.35], [2.8, 4.58, 6.49], [7.58, 5.55, 1.21], [7.08, 2.96, 8.93], [8.27, 2.94, 0.8], [8.23, 9.05, 6.49], [9.27, 1.85, 6.97], [4.94, 6.64, 6.26], [1.54, 10.88, 9.85], [10.11, 9.41, 2.71], [6.29, 0.57, 10.5], [0.54, 0.35, 7.47], [3.34, 1.89, 11.06], [3.73, 1.65, 5.21], [4.86, 4.46, 4.71], [3.29, 6.63, 4.16], [10.73, 4.89, 6.9], [8.69, 0.76, 2.36], [3.46, 8.1, 1.57], [4.49, 6.7, 10.69], [9.19, 1.33, 9.98], [2.97, 9.93, 7.36], [3.74, 10.19, 3.58], [6.97, 5.84, 4.0], [5.59, 3.11, 6.64], [7.63, 8.92, 9.4], [5.47, 8.15, 3.44], [4.75, 4.66, 8.64], [6.79, 1.27, 5.55], [8.41, 10.28, 0.35], [0.9, 2.51, 5.96], [1.51, 7.16, 0.21], [2.08, 5.2, 2.07], [7.82, 10.25, 4.33], [9.21, 6.73, 4.95], [0.02, 8.56, 7.96], [1.46, 11.06, 4.99], [6.99, 2.92, 3.28], [1.24, 7.78, 2.91], [1.54, 5.44, 8.58], [0.34, 1.42, 0.06]], "Ta": [[3.27, 6.29, 1.06], [4.75, 9.34, 2.12], [4.56, 4.8, 6.73], [2.83, 0.67, 3.92], [0.08, 8.48, 1.47], [10.02, 2.89, 10.96], [11.08, 0.64, 9.24], [5.13, 6.27, 3.86], [1.5, 6.97, 4.54], [1.99, 0.43, 0.56], [9.14, 5.65, 6.51], [8.37, 6.15, 2.74], [10.62, 1.25, 5.8], [0.78, 5.83, 10.18], [9.63, 8.27, 9.03], [4.11, 8.56, 6.93], [7.07, 10.45, 6.09], [7.38, 2.43, 7.22], [5.98, 7.69, 10.11], [3.81, 3.53, 9.94], [7.86, 10.94, 9.83], [8.75, 2.54, 2.79]]}}, "density": {"method": "The volume that VASP's r²SCAN+rVV10 gave after the learned potential's quench.", "known_error": "It was 4% from the measured density (root mean square) in 45 oxide glasses and dense films.", "g_per_cm3": 7.94}, "thermal_conductivity": {"method": "Calculated by the harmonic theory of Allen and Feldman, in r²SCAN+rVV10 without spin, by our plane-wave PAW DFT code. That relaxed the cell's atoms again at its volume, to 0.003 eV/Å, and found its force constants by perturbation theory, at 500 eV and Γ. They were interpolated to 4×4×4 wavevectors, with the long-ranged forces of the Born charges. A mode's diffusivity sums its couplings to the others by the heat flux, and we gave that sum's delta function a Gaussian's standard deviation of 1.1 meV, which is four spacings of the lower half of the modes. The modes have Bose–Einstein statistics, and the structure is frozen at every temperature. Anharmonicity, the long free paths of sound waves, any electrons' heat and a film's interfaces are left out.", "known_error": "It usually reads low, and it failed its check on films. For about 55 bulk oxide glasses at room temperature, it gave a median 0.8 of the measured value, and 0.65 to 1.1 for eight in ten. About a quarter of those were measured as diffusivities, which we multiplied by our own heat capacities. For 19 oxide and nitride films the median was 0.8 too, but that range was 0.5 to 1.6, and it predicted the changes between one laboratory's films no better than assuming none. In–Zn and In–Ga–Zn oxides read 0.45 to 0.75, and no oxide of Hf or Zr could be checked. Other temperatures are nearly unchecked, and the cold values can be much lower still, as Si₃N₄'s was at 100 K.", "at_300_k_w_per_m_k": 0.727, "along_x_y_and_z_at_300_k_w_per_m_k": [0.752, 0.701, 0.728], "by_temperature_w_per_m_k": {"100 K": 0.378, "150 K": 0.509, "200 K": 0.604, "250 K": 0.674, "300 K": 0.727, "400 K": 0.797, "500 K": 0.838, "600 K": 0.864}}, "dielectric_response": {"method": "Perturbation theory in r²SCAN+rVV10 by our DFT code, on a shifted 2×2×2 mesh, with the ions' part from the harmonic modes at Γ. One soft mode can dominate that part in a cell.", "known_error": "These weren't themselves checked against measurements. In 356 oxide cells both constants were a median 2% above those of a method in VASP, whose static constant erred by about 25% against measured oxides. That one was 1.6 to 1.8 times too high for five of nine films with much La or Zr, and only 0.4 to 0.6 of the four highest measured constants, those of Nb₂O₅, SrTa₂O₆, LaLuO₃ and a bismuth borate.", "electronic_dielectric_constant": 4.28, "static_dielectric_constant": 20.0, "mean_born_charges_e": {"Hf": 5.49, "O": -2.49, "Ta": 6.03}}, "run_times": ["r²SCAN+rVV10 relaxation, perturbation theory with a field and Allen–Feldman sums in our DFT code (101 atoms): 693 s on 16 vCPUs (AMD EPYC)."]}